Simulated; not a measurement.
{"formula": "NiSi", "space_group": "P2_13", "property": "Raman spectrum", "method": {"name": "harmonic modes at Γ, from force constants by perturbation theory in r²SCAN", "program": "The DFT code, with our own scripts for the modes and their symmetries", "known_error": "In our tests on 8 metals, half of 23 measured Raman lines were met within 2.1%, but three were 13 to 15% off."}, "notes": ["Only a few kinds of bond are examined in naming a mode's motion, so it may also stretch others.", "The lines' areas aren't calculated.", "The k-points can move a metal's low modes far: in our tests a denser mesh raised one by half in one metal, and made a large imaginary one real in another.", "The remaining notes are on the crystal's structure and ground state.", "The measured crystal that matches it was made under high pressure, and may be only metastable at normal pressure.", "A real form can lie above another if it is made at high pressure or temperature. DFT can also misrank two forms, as r²SCAN puts rutile above anatase, and hcp Co above bcc."], "caution": "Some of these results are doubtful; see the notes after them.", "values": {"lines_allowed_by_symmetry": 9, "strongest_line_cm-1": null, "strongest_line_percent_of_area": null, "strongest_line_efficiency_1e-9_per_cm_per_sr": null, "total_efficiency_1e-9_per_cm_per_sr": null, "lines": [{"frequency_cm-1": 122, "symmetry": "E", "kinetic_energy_and_motion": "Ni 86%"}, {"frequency_cm-1": 153, "symmetry": "T", "kinetic_energy_and_motion": "Ni 78%, Si 22%"}, {"frequency_cm-1": 161, "symmetry": "A", "kinetic_energy_and_motion": "Ni 99%"}, {"frequency_cm-1": 187, "symmetry": "T", "kinetic_energy_and_motion": "Ni 88%"}, {"frequency_cm-1": 282, "symmetry": "T", "kinetic_energy_and_motion": "Si 69%, Ni 31%; stretches Ni–Si"}, {"frequency_cm-1": 284, "symmetry": "E", "kinetic_energy_and_motion": "Si 86%; stretches Ni–Si"}, {"frequency_cm-1": 318, "symmetry": "T", "kinetic_energy_and_motion": "Si 81%, Ni 19%; stretches Ni–Si"}, {"frequency_cm-1": 334, "symmetry": "A", "kinetic_energy_and_motion": "Si 99%; stretches Ni–Si"}, {"frequency_cm-1": 389, "symmetry": "T", "kinetic_energy_and_motion": "Si 85%; stretches Ni–Si"}], "optical_modes_by_where_symmetry_allows_them": {"Raman": "2A + 2E", "Raman and infrared": "5T"}}, "structure": {"cell": {"a": 4.464}, "sites": [["Ni", "4a", 0.1013, 0.1013, 0.1013], ["Si", "4a", 0.4031, 0.4031, 0.4031]], "relaxed_in": "r²SCAN", "starting_structure": "a measured one from the Crystallography Open Database"}, "ground_state": {"method": "r²SCAN", "program": "dft", "energy_above_hull_meV_per_atom": 108, "magnetic_order": "none"}, "notes_on_the_results": {"notes": ["In r²SCAN the crystal has no gap, so any laser would be in resonance.", "A separate calculation of its harmonic spectrum, by frozen waves, found no imaginary mode at its own wavevectors.", "The remaining notes are on the crystal's structure and ground state.", "The crystal lies 108 meV per atom above another structure of this formula, a measured one (COD 2300558) in space group Pnma."]}, "run_times": {"this_property": ["r²SCAN DFPT Γ-point phonons with their ground state (8 atoms, 1,024 k-points): 4.2 min on 16 vCPUs (AMD EPYC)."]}}